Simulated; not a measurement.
{"formula": "TaNi3Pt4", "space_group": "I4/mmm", "property": "relaxed structure and formation energy", "method": {"name": "r²SCAN", "program": "dft", "known_error": "On magnetic metals in our tests, it missed measured formation enthalpies by 0.08 eV per atom and volumes by 2% on average. Its competing phases and elements may have used any of our builds. Put on one zero, their energies agreed within 0.13 meV per atom in nine of ten, but about one magnetic run in fifty ended in another state."}, "notes": ["A learned potential took the relaxation's first steps, and DFT finished it. No distortion of lower symmetry was looked for, except any that an order of spins or orbitals brings, so the crystal may be unstable against one.", "The values with spin–orbit coupling rest on a further run, with no atom moved and the spins started along c. All the others leave it out.", "The hull is built from a list of measured and predicted phases of these elements, in the same method. Most of those were relaxed by a learned potential and then loosely by DFT, which in a few left the potential's cell as it was.", "In our tests the cohesive energies of 22 transition metals missed by 0.4 eV per atom on average, and a compound carries its elements' errors in proportion.", "The states at the Fermi level are averaged over about 0.1 eV.", "A label such as Ni1 counts that element's sites, in the structure's order.", "The formation energy is relative to bcc Ta, ferromagnetic fcc Ni and fcc Pt.", "Our list of phases has no other structure of this formula, so none was compared.", "r²SCAN can give a metal moments that are too large, or that the real one lacks, and can choose the wrong order."], "caution": "Some of these results are doubtful; see the notes after them.", "structure": {"cell": {"a": 3.867, "c": 14.806}, "sites": [["Ta", "2a", 0, 0, 0], ["Ni", "2b", 0, 0, 0.5], ["Ni", "4e", 0, 0, 0.2535], ["Pt", "8g", 0, 0.5, 0.1267]], "relaxed_in": "r²SCAN", "before_relaxation": {"source": "a calculated one from the Alexandria database", "space_group": "I4/mmm", "cell": {"a": 3.897, "c": 14.943}, "sites": [["Ta", "2a", 0, 0, 0], ["Ni", "2b", 0, 0, 0.5], ["Ni", "4e", 0, 0, 0.2531], ["Pt", "8g", 0, 0.5, 0.1266]]}}, "values": {"formation_energy_eV_per_atom": -0.4, "energy_above_hull_meV_per_atom": 29, "cohesive_energy_eV_per_atom": 5.98, "band_gap_eV": 0.0, "states_at_fermi_level_per_eV_per_atom": 0.67, "unenhanced_sommerfeld_coefficient_mJ_per_K2_per_mol_of_atoms": 1.57, "density_g_per_cm3": 17.06, "volume_Å3_per_atom": 13.84, "magnetic_order": "antiferromagnetic", "kind_of_order_is_decided_in_this_method": false, "net_moment_μB_per_formula_unit": 0.0, "formation_energy_with_spin_orbit_eV_per_atom": -0.394, "band_gap_with_spin_orbit_eV": 0.0, "states_at_fermi_level_with_spin_orbit_per_eV_per_atom": 0.69, "dimensions_of_bonding": 3, "is_polar": false, "nearest_neighbours_Å": {"Ni–Pt": 2.62, "Ta–Pt": 2.69}, "neighbours": {"Ta": "8 Pt at 2.69 Å and 4 Ni at 2.73 Å [cuboctahedron]", "Ni1": "8 Pt at 2.69 Å and 4 Ta at 2.73 Å [cuboctahedron]", "Ni2": "8 Pt (4 at 2.62 and 4 at 2.69 Å) and 4 Ni at 2.74 Å [cuboctahedron]", "Pt": "6 Ni (2 at 2.62 and 4 at 2.69 Å), 2 Ta at 2.69 Å and 4 Pt at 2.73 Å [cuboctahedron]"}, "shortest_distances_of_other_pairs_Å": {"Ta–Ta": 3.87}, "lowest_mixture_of_other_formulas": [{"formula": "Ni3Pt", "space_group": "Pm-3m", "share_of_atoms": 0.5, "formation_energy_eV_per_atom": -0.09, "structure_is_from": "the Materials Project"}, {"formula": "TaPt3", "space_group": "P2_1/m", "share_of_atoms": 0.5, "formation_energy_eV_per_atom": -0.769, "structure_is_from": "the Materials Project"}], "energy_above_that_mixture_meV_per_atom": 29}, "notes_on_the_results": {"notes": ["The relaxed crystal is itself among the listed phases, one from Alexandria.", "The magnetic order is undecided, since the lowest states are too close to rank with confidence.", "In its magnetic order, a distortion strains the crystal by up to 0.3%, which is averaged out in the structure that is given."]}, "run_times": {"relaxation_and_ground_state": ["The learned potential PET-OMat, first guess at the structure, which DFT may not use (8 atoms): 8 s on 4 vCPUs (Intel Xeon).", "r²SCAN single point, 14 runs: from 6 s (8 atoms, 72 k-points, spin-polarised) to 2.7 min (32 atoms, 98 k-points, spin-polarised, light settings) on 4 vCPUs, summing to 8.8 min.", "r²SCAN single point, 2 runs (spin-polarised, light settings): 30 s (16 atoms, 200 k-points) and 1.9 min (32 atoms, 128 k-points) on 16 vCPUs (AMD EPYC).", "r²SCAN single point, 2 runs (spin-polarised, light settings): 4 s (16 atoms, 288 k-points) and 4 s (32 atoms, 128 k-points) on one H100 GPU.", "r²SCAN relaxation, 2 runs (spin-polarised, 5 steps): 22 s (8 atoms, 400 k-points) and 5.7 min (16 atoms, 200 k-points) on 4 vCPUs.", "r²SCAN single point (8 atoms, 400 k-points, spin-polarised, light settings): 76 s on 4 vCPUs (Intel Xeon 6975P-C).", "r²SCAN single point with band energies (16 atoms, 400 k-points, bands at 190 k-points, spin-polarised): 37 s on 16 vCPUs (AMD EPYC).", "r²SCAN single point with density of states (16 atoms, 100 k-points, 800-point k-mesh for the density of states, spin-polarised): 1.8 min on 4 vCPUs (Intel Xeon 6975P-C).", "r²SCAN+SOC single point with density of states (16 atoms, 100 k-points, 800-point k-mesh for the density of states): 8.7 min on 16 vCPUs (AMD EPYC).", "Together these used 4.3 vCPU-hours and 8 s of an H100."]}}